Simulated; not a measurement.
{"formula": "BaCo2V2O8", "space_group": "R-3", "property": "effective masses", "method": {"name": "r²SCAN+U without spin–orbit coupling or phonons, as the bare bands' conductivity masses, averaged over each edge's carriers at 300 K", "program": "The DFT code and BoltzTraP2 26.3.1"}, "notes": ["A carrier's mass is the harmonic mean over directions.", "The distance to the next band is the least at one k-point, among the states within 0.1 eV of the edge.", "The moments are held in their order, which a real crystal may have lost at 300 K. Another order, even of nearly the same energy, can halve or double a heavy mass.", "Values are capped at 50 mₑ. A heavier mass is only rough, and the interpolation's noise can make it far too light.", "These masses can depend strongly on the U, and with the same U two codes differed by a quarter in one of our tests. Real carriers in such a crystal may hop as small polarons, which are left out.", "Coordinates of k are in the reciprocal axes of the conventional cell.", "The remaining notes are on the crystal's structure and ground state.", "In our tests on oxides, the gap in r²SCAN with a U missed measured ones by 0.5 eV on average, and was about as often too wide as too narrow.", "r²SCAN+U can choose the wrong magnetic order, or give one to a crystal that really has none."], "caution": "Some of these results are doubtful; see the notes after them.", "values": {"electron_mass_mₑ": 3.7, "electron_masses_by_direction_mₑ": {"in the ab plane": 2.8, "along c": 10}, "electron_density_of_states_mass_mₑ": 7.4, "effective_density_of_conduction_states_at_300_K_per_cm3": 5.1e+20, "conduction_bottom_at": "zone-boundary point k = (0.5, 0, 0.5)", "distance_to_the_next_conduction_band_of_its_spin_eV": 0.17, "hole_mass_mₑ": 5.3, "hole_masses_by_direction_mₑ": {"in the ab plane": 3.5, "along c": "over 50"}, "hole_density_of_states_mass_mₑ": 11, "effective_density_of_valence_states_at_300_K_per_cm3": 9e+20, "valence_top_at": "near k = (0.34, 0.33, 0.03)", "distance_to_the_next_valence_band_of_its_spin_eV": 0.34}, "structure": {"cell": {"a": 5.077, "c": 22.474}, "sites": [["Ba", "3a", 0, 0, 0], ["Co", "6c", 0, 0, 0.1714], ["V", "6c", 0, 0, 0.4238], ["O", "6c", 0, 0, 0.35], ["O", "18f", 0.014, 0.3323, 0.1135]], "relaxed_in": "r²SCAN+U (U = 2.3 eV on Co and 1 eV on V)", "starting_structure": "a calculated one from the Open Quantum Materials Database"}, "ground_state": {"method": "r²SCAN+U", "program": "dft", "energy_above_hull_meV_per_atom": 8, "magnetic_order": "antiferromagnetic"}, "notes_on_the_results": {"notes": ["Holes, whose edge lies at a point near k = (0.34, 0.33, 0.03): 3.55 mₑ in the ab plane and 420 along c, with a harmonic mean of 5.30. Their density-of-states mass, with all bands and valleys, is 10.9 mₑ. At the edge's own wavevector, the next band of its spin lies 0.55 eV lower. Among the states within 0.1 eV of the edge, that vertical distance falls to about 0.34 eV.", "The remaining notes are on the crystal's structure and ground state.", "The crystal lies 8 meV per atom above another structure of this formula, a measured one (COD 1560796) in space group I4_1/acd."], "on_the_method": {"known_error": "We have no test on magnets or on bands as narrow as its electrons' and holes', whose masses depend strongly on the functional and the U, and whose real carriers often hop as small polarons."}}, "run_times": {"this_property": ["r²SCAN+U single point with band energies, 5 runs (13 atoms, 256 k-points, spin-polarised): from 15 s (bands at 1 k-point) to 57 s (bands at 320 k-points) on 16 vCPUs (AMD EPYC), summing to 2.8 min.", "BoltzTraP2, band interpolation and Boltzmann transport (13 atoms, 10 bands, 292 irreducible k-points): 7 s on 4 vCPUs (AMD EPYC).", "Together these used 46 vCPU-minutes."]}}